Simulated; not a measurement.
{"formula": "CoNi14Rh", "space_group": "Amm2", "property": "relaxed structure and formation energy", "method": {"name": "r²SCAN", "program": "dft", "known_error": "On magnetic metals in our tests, it missed measured formation enthalpies by 0.08 eV per atom and volumes by 2% on average. Its competing phases and elements may have used any of our builds. Put on one zero, their energies agreed within 0.13 meV per atom in nine of ten, but about one magnetic run in fifty ended in another state."}, "notes": ["A learned potential took the relaxation's first steps, and DFT finished it. No distortion of lower symmetry was looked for, except any that an order of spins or orbitals brings, so the crystal may be unstable against one.", "The hull is built from a list of measured and predicted phases of these elements, in the same method. Most of those were relaxed by a learned potential and then loosely by DFT, which in a few left the potential's cell as it was.", "In our tests the cohesive energies of 22 transition metals missed by 0.4 eV per atom on average, and a compound carries its elements' errors in proportion.", "The states at the Fermi level are averaged over about 0.1 eV.", "A label such as Ni1 counts that element's sites, in the structure's order.", "The formation energy is relative to ferromagnetic fcc Co (lower in r²SCAN than its usual form), ferromagnetic fcc Ni and fcc Rh.", "Our list of phases has no other structure of this formula, so none was compared.", "r²SCAN puts the magnetic metals Cr, Fe and Co too low in energy beside many of their compounds, so one that has been made can seem unstable, most of all where that element is among its competing phases. In our tests, the formation energies of CoSb, Co₂P, Zr₂Co, HfCo₂, FeGe, FeSi and Cr₃Si lay about 0.1 to 0.2 eV per atom above measured ones, but those of Pt's alloys with Cr or Fe (CrPt₃, FePt, FePt₃ and Fe₃Pt) lay about as far below.", "The calculation leaves out spin–orbit coupling, which is strong on Rh, and can change or remove the moments, and with them the order and any gap.", "r²SCAN can give a metal moments that are too large, or that the real one lacks, and can choose the wrong order."], "structure": {"cell": {"a": 8.115, "b": 4.954, "c": 8.614}, "sites": [["Co", "2a", 0, 0, 0], ["Ni", "2b", 0.5, 0, 0.1678], ["Ni", "2b", 0.5, 0, 0.6688], ["Ni", "4c", 0.249, 0, 0.8343], ["Ni", "4c", 0.2539, 0, 0.3326], ["Ni", "4d", 0, 0.2488, 0.2481], ["Ni", "4e", 0.5, 0.2495, 0.9175], ["Ni", "8f", 0.2529, 0.247, 0.0843], ["Rh", "2a", 0, 0, 0.4983]], "relaxed_in": "r²SCAN", "before_relaxation": {"source": "a calculated one from the Alexandria database", "space_group": "Amm2", "cell": {"a": 8.187, "b": 5.023, "c": 8.706}, "sites": [["Co", "2a", 0, 0, 0], ["Ni", "2b", 0.5, 0, 0.1658], ["Ni", "2b", 0.5, 0, 0.6665], ["Ni", "4c", 0.2488, 0, 0.8335], ["Ni", "4c", 0.2537, 0, 0.3316], ["Ni", "4d", 0, 0.2488, 0.2482], ["Ni", "4e", 0.5, 0.2494, 0.9158], ["Ni", "8f", 0.2525, 0.2475, 0.0832], ["Rh", "2a", 0, 0, 0.4986]]}}, "values": {"formation_energy_eV_per_atom": 0.019, "energy_above_hull_meV_per_atom": 23, "cohesive_energy_eV_per_atom": 4.69, "band_gap_eV": 0.0, "states_at_fermi_level_per_eV_per_atom": 1.12, "unenhanced_sommerfeld_coefficient_mJ_per_K2_per_mol_of_atoms": 2.63, "density_g_per_cm3": 9.43, "volume_Å3_per_atom": 10.82, "magnetic_order": "ferromagnetic", "kind_of_order_is_decided_in_this_method": true, "net_moment_μB_per_formula_unit": 13.1, "dimensions_of_bonding": 3, "is_polar": true, "nearest_neighbours_Å": {"Ni–Ni": 2.45, "Co–Ni": 2.47, "Co–Rh": 2.48}, "neighbours": {"Co": "10 Ni (4 at 2.47 and 6 at 2.50 Å) and 2 Rh at 2.48 Å [anticuboctahedron]", "Ni1, Ni2 and Ni6": "12 Ni at 2.45 to 2.50 Å [anticuboctahedron]", "Ni3": "1 Co at 2.47 Å and 11 Ni (4 at 2.48 and 7 at 2.49 Å) [cuboctahedron]", "Ni4": "11 Ni at 2.45 to 2.51 Å and 1 Rh at 2.51 Å [cuboctahedron]", "Ni5": "8 Ni (1 at 2.46, 5 at 2.49 and 2 at 2.51 Å), 2 Co at 2.47 and 2.50 Å and 2 Rh at 2.48 and 2.49 Å [anticuboctahedron]", "Ni7": "10 Ni at 2.45 to 2.51 Å, 1 Co at 2.50 Å and 1 Rh at 2.52 Å [cuboctahedron]", "Rh": "2 Co at 2.48 Å and 10 Ni at 2.48 to 2.52 Å [anticuboctahedron]"}, "lowest_mixture_of_other_formulas": [{"formula": "CoNi8", "space_group": "I4/mmm", "share_of_atoms": 0.562, "formation_energy_eV_per_atom": -0.007, "structure_is_from": "Alexandria"}, {"formula": "Ni4Rh", "space_group": "I4/m", "share_of_atoms": 0.312, "formation_energy_eV_per_atom": -0.002, "structure_is_from": "Alexandria"}, {"formula": "Ni", "share_of_atoms": 0.125}], "energy_above_that_mixture_meV_per_atom": 23}, "run_times": {"relaxation_and_ground_state": ["The learned potential PET-OMat, first guess at the structure, which DFT may not use (16 atoms): 9 s on 4 vCPUs (AMD EPYC).", "r²SCAN single point, 2 runs (16 atoms): 57 s (256 k-points, light settings) and 76 s (48 k-points, spin-polarised) on 4 vCPUs (Intel Xeon).", "r²SCAN single point, 59 runs (spin-polarised): from 25 s (16 atoms, 256 k-points, light settings) to 6.4 min (16 atoms, 1,296 k-points) on 16 vCPUs, summing to 71 min.", "r²SCAN relaxation, 3 runs (16 atoms, 256 k-points, spin-polarised, 5 steps): 79 s to 2.7 min each on 16 vCPUs (Intel Xeon), summing to 5.7 min.", "r²SCAN single point with band energies (16 atoms, 1,296 k-points, bands at 223 k-points, spin-polarised): 2.9 min on 16 vCPUs (Intel Xeon).", "Together these used 21 vCPU-hours."]}}